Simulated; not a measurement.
{"formula": "BaPdPtAs2", "space_group": "I4/mmm", "property": "orbital make-up of the electronic states", "method": {"name": "r²SCAN, with Löwdin's projections of the states", "program": "our DFT code", "known_error": "In our tests on 61 crystals, our DFT code and VASP agreed within 0.05 eV on a centre and 1 point on a share nine times in ten, but another choice of orbitals often changes a share by 10 to 60% of itself, and typically moves a centre by 0.1 eV, or by 0.3 for an early metal's d and 0.7 for a metal's p."}, "notes": ["Our DFT code projects the states on free atoms' orbitals, made orthogonal by Löwdin's method, and our own script averages over energy, so counts and shares are approximate.", "A shell's centre is the mean energy of the middle 80% of its filled states, over all its element's atoms, and its marks are the means around their 10% and 90% points. Its count includes its share of the bonds, so a formally empty shell has one too.", "Energies are from the Fermi level, and states are counted down to −12 eV, or −17 for Ba 5p, As 4s and As 4p. A shell may have gaps between its marks, so its centre is a mean and needn't be a level. Weight in a distant band can pull a mark far out, and the centre too.", "Densities of states are of both spins, and are converged to about 5%, except beside narrow peaks and in dips. Those at the Fermi level are averaged over about 0.1 eV, so beside a steep edge they take in its tail.", "The rest of the states lies in shells that aren't named, such as most elements' outer s, or in no orbital, as between the atoms. Most metals' empty p shells aren't projected on, so their neighbours' counts and shares take in part of that weight.", "The empty d shell of Ba is projected on for the shares, and not for the counts.", "The d shell of Ba is wide enough to take in part of the neighbours' states, so its weight at the Fermi level can be too high.", "These states are calculated without spin–orbit coupling, which would split Ba 5p and Pt 5d."], "structure": {"cell": {"a": 4.545, "c": 20.469}, "sites": [["Ba", "4e", 0, 0, 0.1236], ["Pd", "4c", 0, 0.5, 0], ["Pt", "4e", 0, 0, 0.3039], ["As", "4d", 0, 0.5, 0.25], ["As", "4e", 0, 0, 0.4315]], "relaxed_in": "r²SCAN", "starting_structure": "a calculated one, made by putting other elements into a structure from the Materials Project or the Crystallography Open Database and relaxing it with the learned potential PET-OMat"}, "values": {"filled_shells": {"Ba 5p": {"electrons_per_atom": 6.0, "centre_eV": -13.16, "lower_mark_eV": -13.7, "upper_mark_eV": -11.4}, "Pd 4d": {"electrons_per_atom": 9.4, "centre_eV": -2.65, "lower_mark_eV": -4.2, "upper_mark_eV": -1.3}, "Pt 5d": {"electrons_per_atom": 9.0, "centre_eV": -3.77, "lower_mark_eV": -5.7, "upper_mark_eV": -1.7}, "As 4s": {"electrons_per_atom": 1.7, "centre_eV": -11.23, "lower_mark_eV": -13.4, "upper_mark_eV": -5.0}, "As 4p": {"electrons_per_atom": 3.8, "centre_eV": -3.61, "lower_mark_eV": -6.8, "upper_mark_eV": -0.7}}, "states_at_the_fermi_level_per_eV_per_atom": 0.39, "mean_states_per_eV_per_atom_in_ranges_from_the_fermi_level": {"−1.5 to 0 eV": 0.57, "−0.3 to 0 eV": 0.37, "0 to 0.3 eV": 0.36, "0 to 1.5 eV": 0.28}, "shares_at_the_fermi_level_percent": {"As 4p": 45, "Pt 5d": 17, "Ba 5d": 14, "Pd 4d": 12, "As 4s": 5, "the rest": 7}, "states_at_the_fermi_level_per_eV_per_atom_of_its_element": {"Ba 5d": 0.27, "Pd 4d": 0.23, "Pt 5d": 0.34, "As 4s": 0.047, "As 4p": 0.43}}, "ground_state": {"method": "r²SCAN", "program": "our DFT code", "energy_above_hull_meV_per_atom": 10, "magnetic_order": "none"}, "notes_on_the_results": {"notes": ["Within 1.5 eV of the Fermi level the density of states, per eV and atom and averaged over about 0.1 eV, is highest (0.77) at −1.25 eV. Within 1.5 eV of the Fermi level it is lowest (0.16) at +0.55 eV."]}, "run_times": {"this_property": ["Our DFT code, r²SCAN single point with density of states, 2 runs (10 atoms, 8×8×8 k-mesh, 15×15×15 k-mesh for the density of states): 31 to 32 s each on 16 vCPUs (AMD EPYC).", "Of these, the runs added for the analysis of the shells (methods run: r²SCAN) used 8.3 vCPU-minutes.", "Of these, the runs added for the analysis of the Fermi level (methods run: r²SCAN) used 8.5 vCPU-minutes.", "A calculation may also rest on runs that weren't added for it."]}}